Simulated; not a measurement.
{"formula": "HfTaMn2Ir2Al2", "space_group": "P-4m2", "property": "electric field gradients and quadrupole couplings", "method": {"name": "r²SCAN", "program": "dft", "known_error": "These runs use the DFT code's usual PAW data, as the ground state did."}, "notes": ["The gradients are for atoms at rest. Vzz is the tensor's principal value of largest size. A coupling is the size of eQVzz/h, for the isotope's tabulated quadrupole moment Q (Stone, IAEA, INDC(NDS)-0833, 2021). A site's number counts its element's sites in the structure's order.", "Spin–orbit coupling is left out, which can move the gradients at and beside Hf, Ta and Ir. In our tests it moved some heavy elements' by next to nothing, and Bi's in Bi₂Se₃ by over half.", "The gradients are those of the magnetic state, whose order, uneven filling of the orbitals or slight distortion can give a site a gradient or an asymmetry that the structure's symmetry forbids. Where it makes a site's atoms differ, the largest is given. An NQR line leaves out the hyperfine field of that order, which would split it.", "The remaining notes are on the crystal's structure and ground state.", "r²SCAN can give a metal moments that are too large, or that the real one lacks, and can choose the wrong order."], "caution": "Some of these results are doubtful; see the notes after them.", "values": {"sites": {"Hf": {"Vzz_1e21_V_per_m2": -1.55, "asymmetry": 0.14, "isotope": "177Hf", "quadrupole_coupling_size_MHz": 127, "highest_NQR_line_MHz": 27.1}, "Ta": {"Vzz_1e21_V_per_m2": -1.24, "asymmetry": 0.69, "isotope": "181Ta", "quadrupole_coupling_size_MHz": 94.7, "highest_NQR_line_MHz": 19.3}, "Mn": {"Vzz_1e21_V_per_m2": 1.67, "asymmetry": 0.96, "isotope": "55Mn", "quadrupole_coupling_size_MHz": 13.3, "highest_NQR_line_MHz": 3.55}, "Ir": {"Vzz_1e21_V_per_m2": 1.31, "asymmetry": 0.56, "Vzz_axis": "at right angles to c", "isotope": "191Ir", "quadrupole_coupling_size_MHz": 25.8, "highest_NQR_line_MHz": 13.6}, "Al1": {"Vzz_1e21_V_per_m2": 0.22, "asymmetry": 0.17, "isotope": "27Al", "quadrupole_coupling_size_MHz": 0.79, "highest_NQR_line_MHz": 0.236}, "Al2": {"Vzz_1e21_V_per_m2": -0.24, "asymmetry": 0.49, "isotope": "27Al", "quadrupole_coupling_size_MHz": 0.86, "highest_NQR_line_MHz": 0.247}}}, "structure": {"cell": {"a": 4.418, "c": 6.269}, "sites": [["Hf", "1a", 0, 0, 0], ["Ta", "1c", 0.5, 0.5, 0.5], ["Mn", "2g", 0, 0.5, 0.2566], ["Ir", "2g", 0, 0.5, 0.7423], ["Al", "1b", 0.5, 0.5, 0], ["Al", "1d", 0, 0, 0.5]], "relaxed_in": "r²SCAN", "starting_structure": "a calculated one from the Open Quantum Materials Database"}, "ground_state": {"method": "r²SCAN", "program": "dft", "energy_above_hull_meV_per_atom": 64, "magnetic_order": "antiferromagnetic"}, "notes_on_the_results": {"notes": ["By Löwdin's projections in the DFT code, Ir's d orbitals hold 7.99 electrons, and dxy + dx²−y² − (dxz + dyz)/2 − dz² is +0.04, with z along the axis of Vzz. These counts move charge from anions to cations, so they compare only between sites with like neighbours, and to about 0.03 electron. A positive imbalance makes Vzz more positive, but uneven p orbitals, which aren't counted, often outweigh it.", "The gradient at Ir is less sure than the known error says.", "At Hf, Ta, Mn, Al1 and Al2, a coarser mesh of k-points may change the gradient by up to a quarter, or by 0.04 × 10²¹ V/m² where it is small.", "Where the asymmetry is near 1, Vzz's sign and axis say little.", "The remaining notes are on the crystal's structure and ground state.", "In its magnetic order, a distortion strains the crystal by up to 0.4%, which is averaged out in the structure that is given."]}, "run_times": {"this_property": ["r²SCAN single point with electric field gradients (16 atoms, 700 k-points, spin-polarised): 1.8 min on 16 vCPUs (Intel Xeon).", "r²SCAN single point with electric field gradients on a coarser k-mesh as a check (16 atoms, 360 k-points, spin-polarised): 2.1 min on 16 vCPUs (Intel Xeon).", "r²SCAN single point (16 atoms, 360 k-points, spin-polarised): 57 s on 16 vCPUs (Intel Xeon).", "Together these used 79 vCPU-minutes."]}}